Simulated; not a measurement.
{"formula": "Ba3Cu4Ga2", "space_group": "C2/m", "property": "plasma frequency and Fermi velocity", "method": {"name": "r²SCAN", "program": "The DFT code and BoltzTraP2 26.3.1", "known_error": "In our tests on 28 metals, its plasma frequencies missed the measured ones by 13% in the median and were mostly too high, most of all in the magnets Fe and FeSn, at 1.7 and 2.6 times the measured."}, "notes": ["BoltzTraP2 interpolated the bands from 1876 irreducible k-points. The sums over the Fermi surface are at 300 K, without spin–orbit coupling. The plasma frequency is Drude's, unscreened. All electrons are taken to have one mean free path λ, which isn't calculated. Correlations that make electrons heavier are left out."], "values": {"plasma_frequency_eV": 2.87, "rms_fermi_velocity_1e5_m_per_s": 3.57, "resistivity_times_mean_free_path_1e-16_ohm_m2": 24.6, "lowest_plasma_frequency_eV": 1.6, "highest_plasma_frequency_eV": 4.2, "resistivity_times_mean_free_path_along_best_axis_1e-16_ohm_m2": 14.0, "resistivity_times_mean_free_path_along_worst_axis_1e-16_ohm_m2": 52.3}, "structure": {"cell": {"a": 11.619, "b": 4.317, "c": 9.284, "beta": 100.36}, "sites": [["Ba", "2a", 0, 0, 0], ["Ba", "4i", 0.3881, 0, 0.6109], ["Cu", "4i", 0.1244, 0, 0.6925], ["Cu", "4i", 0.2594, 0, 0.9326], ["Ga", "4i", 0.3069, 0, 0.2077]], "relaxed_in": "r²SCAN", "starting_structure": "a calculated one from the Alexandria database"}, "ground_state": {"method": "r²SCAN", "program": "dft", "energy_above_hull_meV_per_atom": 39, "magnetic_order": "none"}, "notes_on_the_results": {"notes": ["The plasma frequency is 4.20 eV along b, 2.13 at 10° from the normal to the ab plane and 1.60 at 10° from a, with a root mean square of 2.87. On their own k-mesh, these sums have 0.63 states per eV and atom at the Fermi level.", "The resistivity times λ is 14.0 × 10⁻¹⁶ Ω m² along b, 31.4 at 9° from the normal to the ab plane and 52.3 at 9° from a, with a harmonic mean of 24.6."]}, "run_times": {"this_property": ["r²SCAN single point with band energies, 8 runs (9 atoms, 200 k-points): from 14 s (bands at 112 k-points) to 30 s (bands at 938 k-points) on 16 vCPUs (AMD EPYC), summing to 3.0 min.", "BoltzTraP2, band interpolation and Boltzmann transport, 4 runs (9 atoms, 6 bands): from 3 s (112 irreducible k-points) to 17 s (1,876 irreducible k-points) on 4 vCPUs (AMD EPYC), summing to 27 s.", "Together these used 49 vCPU-minutes."]}}